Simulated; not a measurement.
{"formula": "ZrRhPd2", "space_group": "P4/mmm", "property": "orbital make-up of the electronic states", "method": {"name": "r²SCAN, with Löwdin's projections of the states", "program": "our DFT code", "known_error": "In our tests on 61 crystals, our DFT code and VASP agreed within 0.05 eV on a centre and 1 point on a share nine times in ten, but another choice of orbitals often changes a share by 10 to 60% of itself, and typically moves a centre by 0.1 eV, or by 0.3 for an early metal's d and 0.7 for a metal's p."}, "notes": ["Our DFT code projects the states on free atoms' orbitals, made orthogonal by Löwdin's method, and our own script averages over energy, so counts and shares are approximate.", "A shell's centre is the mean energy of the middle 80% of its filled states, over all its element's atoms, and its marks are the means around their 10% and 90% points. Its count includes its share of the bonds, so a formally empty shell has one too.", "Energies are from the Fermi level, and states are counted down to −12 eV, or −17 for Zr 4d. A shell may have gaps between its marks, so its centre is a mean and needn't be a level. Weight in a distant band can pull a mark far out, and the centre too.", "Densities of states are of both spins, and are converged to about 5%, except beside narrow peaks and in dips. Those at the Fermi level are averaged over about 0.1 eV, so beside a steep edge they take in its tail.", "The rest of the states lies in shells that aren't named, such as most elements' outer s, or in no orbital, as between the atoms. Most metals' empty p shells aren't projected on, so their neighbours' counts and shares take in part of that weight."], "values": {"filled_shells": {"Zr 4d": {"electrons_per_atom": 2.8, "centre_eV": -2.89, "lower_mark_eV": -4.9, "upper_mark_eV": -0.6}, "Rh 4d": {"electrons_per_atom": 8.4, "centre_eV": -2.18, "lower_mark_eV": -4.4, "upper_mark_eV": -0.5}, "Pd 4d": {"electrons_per_atom": 9.2, "centre_eV": -3.13, "lower_mark_eV": -4.7, "upper_mark_eV": -1.1}}, "states_at_the_fermi_level_per_eV_per_atom": 0.71, "mean_states_per_eV_per_atom_in_ranges_from_the_fermi_level": {"−1.5 to 0 eV": 1.1, "−0.3 to 0 eV": 1.04, "0 to 0.3 eV": 0.44, "0 to 1.5 eV": 0.17}, "shares_at_the_fermi_level_percent": {"Rh 4d": 39, "Pd 4d": 36, "Zr 4d": 12, "the rest": 13}, "states_at_the_fermi_level_per_eV_per_atom_of_its_element": {"Zr 4d": 0.35, "Rh 4d": 1.09, "Pd 4d": 0.51}}, "structure": {"cell": {"a": 3.934, "c": 4.058}, "sites": [["Zr", "1a", 0, 0, 0], ["Rh", "1c", 0.5, 0.5, 0], ["Pd", "2e", 0, 0.5, 0.5]], "relaxed_in": "r²SCAN", "starting_structure": "a calculated one from the Alexandria database"}, "ground_state": {"method": "r²SCAN", "program": "our DFT code", "energy_above_hull_meV_per_atom": 28, "magnetic_order": "none"}, "notes_on_the_results": {"notes": ["Within 1.5 eV of the Fermi level the density of states, per eV and atom and averaged over about 0.1 eV, is highest (1.51) at the lower end of that range. Within 1.5 eV of the Fermi level it is lowest (0.046) at +1.10 eV."]}, "run_times": {"this_property": ["Our DFT code, r²SCAN single point with density of states (4 atoms, 9×9×9 k-mesh, 4,624-point k-mesh for the density of states): 20 s on 4 vCPUs (AMD EPYC)."]}}